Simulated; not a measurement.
{"formula": "V3TeBr4Cl3", "space_group": "P1", "property": "band gap", "method": {"name": "HSE06, without phonons or spin–orbit coupling, but for the values that name the coupling", "program": "dft", "known_error": "In our tests on 44 magnetic insulators of 3d metals, HSE06 missed the measured gap, mostly an edge of absorption, by 0.7 eV on average, and was usually too wide."}, "notes": ["Those differ slightly, which adds to the error of any difference between the runs, and can by itself fail a check.", "The least direct gap is taken within one spin.", "HSE06's band edges were sought on its k-mesh, at points where the ground state's bands lie at or near their edges, and where its own levels pointed to a narrower gap. So a place that symmetry doesn't fix is usually taken from those bands, and is only rough.", "HSE06 can hold up moments and open a false gap in a compound that is really a metal, as many with one d electron or a mixed valence are.", "That is with the moments along c, and is only an estimate, since a magnet's band edges may be other states in the two methods.", "Coordinates of k are in the reciprocal axes of the conventional cell.", "The remaining notes are on the crystal's structure and ground state.", "r²SCAN+U+rVV10 can choose the wrong magnetic order, or give one to a crystal that really has none.", "With a U, an order of the d orbitals can distort a crystal far more than it really does."], "structure": {"cell": {"a": 6.206, "b": 7.22, "c": 7.38, "alpha": 60.82, "beta": 88.8, "gamma": 89.53}, "sites": [["V", "1a", 0, 0, 0], ["V", "1a", 0.0019, 0.5332, 0.0004], ["V", "1a", 0.9934, 0.5165, 0.494], ["Te", "1a", 0.7112, 0.6727, 0.1749], ["Br", "1a", 0.247, 0.3473, 0.8307], ["Br", "1a", 0.7755, 0.6796, 0.6676], ["Br", "1a", 0.7757, 0.186, 0.151], ["Br", "1a", 0.7773, 0.1778, 0.6743], ["Cl", "1a", 0.2025, 0.8385, 0.3127], ["Cl", "1a", 0.2065, 0.3719, 0.3221], ["Cl", "1a", 0.223, 0.8431, 0.8466]], "relaxed_in": "r²SCAN+U+rVV10 (U = 1 eV on V)", "starting_structure": "a calculated one, made by putting other elements into a structure from the Materials Project or the Crystallography Open Database and relaxing it with the learned potential PET-OMat"}, "values": {"band_gap_eV": 1.93, "gap_type": "indirect", "valence_top_at": "zone-boundary point k = (0, 0, 0.5)", "conduction_bottom_at": "zone-boundary point k = (0, 0.5, 0.5)", "least_direct_gap_eV": 1.98, "least_direct_gap_at": "near k = (−0.01, 0.32, 0.56)", "band_gap_with_spin_orbit_eV": 1.9, "sizes_of_the_largest_moments_within_atomic_spheres_μB": {"V": 1.91, "Te": 0.15}}, "ground_state": {"method": "r²SCAN+U+rVV10", "program": "dft", "energy_above_hull_meV_per_atom": 137, "band_gap_eV": 0.77, "band_gap_with_spin_orbit_eV": 0.74, "magnetic_order": "ferromagnetic"}, "notes_on_the_results": {"notes": ["Both edges belong to the majority spin.", "The gap with spin–orbit coupling is HSE06's, less the 0.03 eV that the coupling takes from the gap in r²SCAN+U+rVV10 on this structure.", "The remaining notes are on the crystal's structure and ground state.", "The crystal's relaxation began in space group P3m1 with 11 atoms in the primitive cell, and didn't keep that symmetry."]}, "run_times": {"this_property": ["HSE06 single point with band energies (11 atoms, 36 k-points, bands at 10 k-points, spin-polarised): 4.4 min on 16 vCPUs (Intel Xeon).", "PBEsol+U single point (11 atoms, 8 k-points, spin-polarised): 19 s on 4 vCPUs (Intel Xeon).", "PBEsol+U single point (11 atoms, 8 k-points, spin-polarised): 9 s on 16 vCPUs (Intel Xeon).", "PBEsol+U search for the lowest filling of the orbitals (11 atoms, 8 k-points, spin-polarised, light settings): 52 s on 4 vCPUs (Intel Xeon).", "HSE06 single point with band energies (11 atoms, 36 k-points, bands at 10 k-points, spin-polarised): 18 min on 16 vCPUs (Intel Xeon).", "Together these used 6.0 vCPU-hours."]}}